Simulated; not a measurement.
{"material": "amorphous SiO₂/largely crystalline HfO₂ with an oxide layer of 50% Be and 50% P, at 3.6×10¹⁴ cations/cm²", "family": "thinner and thicker dipole layers between amorphous silica and largely crystalline hafnia", "design": {"dopant": "P", "codopant": "Be", "share": 50, "cations": 4}, "added_cations_1e14_per_cm2": {"Be": 1.81, "P": 1.81}, "method": "Learned potentials made this structure. NEP89 quenched the two films, and PET-MAD relaxed them, and then, with every mass set to 25 u, melted the middle of the stack at 5000 K, held it at 3200 K for 4.5 ps, cooled it to 1400 K in 9 ps and then to 100 K, and relaxed it. r²SCAN at 500 eV (PAW, Γ point, dipole correction) then relaxed it for up to 12 steps, towards 0.12 eV/Å. Atoms tagged 0 stayed where the potentials put them, and those tagged 2 moved as one body. The undoped stacks' and crystalline oxides' values were calculated beforehand in the DFT code, with the same PAW files. A threshold shift is the vacuum step of a blank, which is the same stack with a layer of HfO₂, less this stack's. In trials with P alone, at eight cations a cell, no chain of bonds joined the silica to the hafnia in 3 of 16 cells. The shift of such a cell is that of two separate faces with the oxide between them, and not of a bonded gate stack. The blank's layer has as many cations as this one. What HSE06 adds to the blank is taken from a blank with eight. No cell was tested for whether bonds still join the silica to the hafnia.", "check_against_measurements": "At this dose the method failed its check. With La, Al and Y, mean shifts from the blank were 0.165 V off, where predicting no shift gives 0.166, though the three came out in the measured order. From the stack with no layer, which wasn't the check's zero, they were 0.05 V off. The measured values were interpolated or scaled from other doses, and the other elements and quantities are unchecked at this one. No measured shift was compared for Be. No measured shift was compared for P.", "limits": "There is no silicon channel, gate metal or fixed charge, and the layer was put at the interface by hand. The potentials have no explicit long-range electrostatics. PET-MAD's energies favour large dipoles more than r²SCAN's do, so it probably exaggerates differences between layers. The slab's free faces can set its gap. The melt's height is fixed by an assumed volume for each oxide, which the added thickness mostly repeats.", "note": "This is one small glass. Its step scatters from glass to glass by 0.6 to 1.2 V, depending on the layer, so only the mean of many is a prediction. A state's shares are as the DFT code divides it among the atoms, and another division would give other shares.", "zero_of_the_shifts": "The blank only adds HfO₂ to HfO₂, which should shift nothing, yet its vacuum step lies 0.21 ± 0.05 V from that of the stack with no layer, for an unknown cause. So the zero of these shifts is unsure by about that much, and those from the blank were mostly more negative than the measured ones. This layer's mean shift is negative from the blank and positive from the stack with no layer, so the calculation doesn't show which way it moves a threshold.", "threshold_shift_of_all_cells_V": {"mean": -0.17, "standard_error": 0.089, "cells": 127, "mean_from_the_stack_with_no_layer": 0.041}, "r2SCAN": {"vacuum_step_hafnia_less_silica_eV": -1.415, "slab_gap_eV": 4.035, "highest_filled_state_shares": {"Si": 0.03, "O": 0.94, "Hf": 0.02, "P": 0.0, "Be": 0.01}, "lowest_empty_state_shares": {"Si": 0.01, "O": 0.38, "Hf": 0.61, "P": 0.0, "Be": 0.0}, "threshold_shift_V": -0.392, "largest_force_left_eV_per_angstrom": 0.06, "dopants": {"Be": {"effective_coordination_number": 2.96, "oxygen_bond_angstrom": 1.565, "share_of_its_oxygens_on_Si": 0.67, "share_of_its_oxygens_on_Hf": 0.67}, "P": {"effective_coordination_number": 3.96, "oxygen_bond_angstrom": 1.53, "share_of_its_oxygens_on_Si": 0.38, "share_of_its_oxygens_on_Hf": 0.62}}, "Si_O_Si_bridges": 40, "oxygens_on_one_Si": 16, "O_O_bonds": 0}, "structure_from_the_learned_potentials": {"cell_angstrom": [10.5, 10.5, 28.0], "elements": "Si O O Si O O Si O O O O O O O O O O O Si Si O Si O O O O Si Si O O Si O O Si Si O Si O Si Si O O O O Si Si O O O O O O O Si Si O O O Si Si Si O O Si O O O Si O O O Si O Hf Hf O Hf O O O Hf O O Hf O O O O O O Hf Hf Hf O O O O Hf O Hf Hf O O Hf Hf O O Hf O Hf Hf O Hf O Hf O Hf O O O O O Hf O O Hf O O O Hf O O O O O O O O O O O Hf O Hf P O O O O O Be Be O O P", "tags": "11011001011100100110111101100100010001010000011110010010001101101000101011122212211221222112121122221112122112222112111122112212112121122122111211111111111", "positions_angstrom": [[4.356, 8.044, 10.522], [3.412, 6.873, 9.817], [6.627, 9.704, 5.537], [9.473, 0.245, 10.71], [6.645, 6.274, 18.135], [6.718, 4.893, 7.731], [4.509, 2.993, 8.444], [5.88, 2.979, 9.367], [7.6, 8.615, 7.829], [0.468, 10.253, 11.111], [2.939, 8.287, 17.901], [8.852, 9.619, 9.764], [5.556, 5.339, 5.394], [1.045, 4.351, 6.055], [3.925, 8.211, 12.078], [8.348, 3.036, 8.394], [1.243, 9.675, 5.668], [7.545, 5.055, 10.188], [10.34, 7.175, 12.897], [0.204, 8.68, 6.444], [5.869, 7.515, 10.319], [7.542, 0.353, 13.324], [8.46, 0.269, 11.983], [9.357, 6.502, 11.725], [4.457, 6.346, 7.513], [10.134, 8.815, 13.068], [0.71, 9.986, 12.697], [7.862, 9.688, 6.614], [9.864, 2.401, 6.357], [10.031, 4.487, 10.058], [4.021, 10.445, 8.554], [7.293, 3.114, 5.946], [2.915, 6.08, 5.421], [0.16, 2.997, 9.855], [3.371, 5.82, 8.576], [4.822, 3.277, 6.865], [7.117, 3.914, 8.975], [8.643, 3.246, 15.357], [1.555, 5.878, 6.31], [6.556, 4.938, 18.98], [3.652, 4.265, 8.994], [3.831, 10.454, 5.433], [1.917, 5.953, 7.891], [3.85, 1.557, 8.643], [6.113, 4.17, 6.392], [0.723, 2.512, 12.769], [3.39, 7.805, 14.48], [9.713, 6.633, 14.299], [4.126, 9.581, 9.909], [1.891, 1.73, 6.286], [5.171, 9.845, 7.572], [1.069, 2.771, 11.203], [8.015, 0.734, 7.102], [0.844, 2.901, 6.791], [6.562, 7.127, 16.724], [9.223, 9.119, 5.936], [2.683, 10.059, 7.718], [0.941, 3.118, 8.404], [9.1, 5.77, 10.312], [9.123, 8.48, 8.681], [2.395, 0.167, 6.231], [1.385, 6.886, 12.679], [8.246, 10.383, 14.718], [8.362, 2.306, 6.923], [5.679, 5.948, 12.424], [4.749, 7.971, 5.514], [0.517, 7.113, 6.053], [4.431, 6.442, 5.899], [9.221, 6.937, 9.18], [0.293, 8.938, 8.051], [9.654, 1.702, 10.006], [5.069, 9.499, 5.973], [6.445, 10.367, 17.285], [6.411, 1.718, 18.338], [8.334, 10.184, 16.638], [3.767, 9.031, 20.787], [4.884, 7.283, 21.076], [6.249, 0.28, 22.548], [0.074, 7.3, 18.954], [3.765, 5.536, 20.787], [4.882, 0.282, 21.073], [3.542, 1.248, 13.428], [7.576, 4.41, 13.456], [7.548, 9.025, 22.176], [3.767, 2.034, 20.785], [6.8, 6.194, 15.454], [9.017, 5.529, 20.787], [6.293, 2.026, 20.589], [8.692, 0.276, 22.598], [9.703, 5.367, 17.11], [9.731, 7.136, 16.143], [2.299, 9.03, 22.18], [0.911, 5.56, 18.386], [3.443, 3.784, 22.599], [7.885, 8.094, 16.747], [5.156, 4.114, 18.951], [8.692, 3.774, 22.597], [4.881, 3.784, 21.073], [8.696, 7.278, 22.604], [7.544, 2.025, 22.174], [4.137, 9.778, 13.711], [8.328, 1.487, 17.634], [9.768, 3.257, 13.105], [2.296, 2.032, 22.175], [5.739, 5.103, 14.09], [1.0, 3.782, 22.549], [9.018, 9.025, 20.787], [1.026, 9.093, 18.331], [7.528, 2.01, 13.496], [10.136, 7.277, 21.079], [10.132, 3.777, 21.074], [1.047, 9.021, 20.596], [7.547, 5.526, 22.176], [10.457, 0.205, 19.0], [4.294, 9.816, 17.473], [3.448, 7.284, 22.606], [1.274, 1.792, 18.451], [10.156, 9.15, 16.782], [5.137, 7.885, 16.828], [4.859, 0.543, 18.998], [6.295, 9.024, 20.592], [6.255, 7.278, 22.55], [3.956, 3.766, 17.097], [0.309, 2.305, 16.834], [6.25, 3.78, 22.548], [2.296, 5.532, 22.179], [2.81, 2.94, 18.413], [1.043, 2.026, 20.591], [5.642, 2.686, 16.877], [9.229, 3.335, 17.286], [6.294, 5.527, 20.591], [1.17, 6.959, 16.532], [1.044, 5.526, 20.594], [0.01, 3.76, 18.95], [2.342, 0.162, 17.908], [3.442, 0.283, 22.598], [9.016, 2.025, 20.784], [2.145, 9.476, 13.131], [1.005, 7.277, 22.555], [1.001, 0.282, 22.549], [4.305, 5.314, 15.688], [3.232, 6.969, 16.274], [2.779, 5.439, 17.738], [10.132, 0.276, 21.074], [8.398, 3.226, 13.869], [6.073, 10.227, 13.214], [1.977, 3.199, 13.546], [4.137, 10.218, 15.605], [0.489, 1.004, 13.306], [4.5, 3.525, 13.64], [6.225, 6.32, 11.106], [2.609, 7.783, 13.002], [7.655, 3.812, 18.698], [3.191, 2.611, 15.582], [3.357, 2.61, 14.07]]}, "structure_after_r2SCAN": {"cell_angstrom": [10.5, 10.5, 28.0], "elements": "Si O O Si O O Si O O O O O O O O O O O Si Si O Si O O O O Si Si O O Si O O Si Si O Si O Si Si O O O O Si Si O O O O O O O Si Si O O O Si Si Si O O Si O O O Si O O O Si O Hf Hf O Hf O O O Hf O O Hf O O O O O O Hf Hf Hf O O O O Hf O Hf Hf O O Hf Hf O O Hf O Hf Hf O Hf O Hf O Hf O O O O O Hf O O Hf O O O Hf O O O O O O O O O O O Hf O Hf P O O O O O Be Be O O P", "tags": "11011001011100100110111101100100010001010000011110010010001101101000101011122212211221222112121122221112122112222112111122112212112121122122111211111111111", "positions_angstrom": [[4.479, 8.004, 10.421], [3.438, 6.874, 9.804], [6.627, 9.704, 5.537], [9.678, 0.136, 10.666], [7.084, 5.961, 17.925], [6.718, 4.893, 7.731], [4.509, 2.993, 8.444], [5.875, 2.994, 9.373], [7.6, 8.615, 7.829], [0.695, 10.153, 11.003], [3.523, 8.0, 17.782], [8.932, 9.511, 9.811], [5.556, 5.339, 5.394], [1.045, 4.351, 6.055], [4.218, 8.125, 12.01], [8.348, 3.036, 8.394], [1.243, 9.675, 5.668], [7.604, 5.066, 10.156], [10.657, 7.055, 12.766], [0.204, 8.68, 6.444], [5.957, 7.449, 10.1], [7.864, 0.184, 13.329], [8.766, 0.217, 11.992], [9.582, 6.454, 11.646], [4.457, 6.346, 7.513], [10.422, 8.68, 12.956], [0.997, 9.85, 12.584], [7.862, 9.688, 6.614], [9.864, 2.401, 6.357], [10.06, 4.376, 10.099], [4.021, 10.445, 8.554], [7.293, 3.114, 5.946], [2.915, 6.08, 5.421], [0.234, 2.917, 9.852], [3.371, 5.82, 8.576], [4.822, 3.277, 6.865], [7.117, 3.914, 8.975], [8.996, 3.258, 15.27], [1.555, 5.878, 6.31], [7.119, 4.639, 18.797], [3.652, 4.265, 8.994], [3.831, 10.454, 5.433], [1.917, 5.953, 7.891], [3.85, 1.557, 8.643], [6.113, 4.17, 6.392], [1.016, 2.358, 12.679], [3.705, 7.624, 14.373], [10.167, 6.435, 14.186], [4.166, 9.56, 9.89], [1.891, 1.73, 6.286], [5.171, 9.845, 7.572], [1.249, 2.656, 11.103], [8.015, 0.734, 7.102], [0.844, 2.901, 6.791], [7.071, 6.848, 16.526], [9.223, 9.119, 5.936], [2.683, 10.059, 7.718], [0.941, 3.118, 8.404], [9.201, 5.717, 10.271], [9.136, 8.429, 8.662], [2.395, 0.167, 6.231], [1.694, 6.79, 12.477], [8.644, 10.115, 14.636], [8.362, 2.306, 6.923], [6.005, 5.966, 12.299], [4.749, 7.971, 5.514], [0.517, 7.113, 6.053], [4.431, 6.442, 5.899], [9.264, 6.864, 9.107], [0.293, 8.938, 8.051], [9.774, 1.592, 9.936], [5.069, 9.499, 5.973], [6.986, 10.063, 17.151], [6.95, 1.446, 18.16], [8.864, 9.883, 16.53], [4.397, 8.701, 20.614], [5.515, 6.952, 20.902], [6.88, -0.051, 22.375], [0.634, 6.985, 18.802], [4.396, 5.206, 20.614], [5.512, -0.049, 20.9], [3.896, 1.109, 13.236], [7.88, 4.184, 13.211], [8.178, 8.695, 22.003], [4.397, 1.703, 20.612], [7.269, 5.953, 15.23], [9.648, 5.198, 20.614], [6.924, 1.695, 20.416], [9.322, -0.055, 22.425], [10.302, 5.062, 16.963], [10.266, 6.853, 16.043], [2.93, 8.699, 22.007], [1.486, 5.254, 18.232], [4.073, 3.453, 22.426], [8.415, 7.774, 16.639], [5.749, 3.763, 18.785], [9.322, 3.444, 22.424], [5.512, 3.454, 20.9], [9.327, 6.947, 22.431], [8.175, 1.694, 22.001], [4.455, 9.64, 13.593], [8.86, 1.214, 17.449], [10.062, 3.066, 13.033], [2.927, 1.702, 22.002], [6.109, 4.966, 13.86], [1.631, 3.452, 22.376], [9.649, 8.695, 20.614], [1.595, 8.777, 18.159], [7.835, 1.821, 13.628], [10.766, 6.947, 20.906], [10.762, 3.446, 20.901], [1.678, 8.69, 20.423], [8.177, 5.196, 22.003], [11.017, -0.113, 18.822], [4.842, 9.549, 17.314], [4.079, 6.954, 22.433], [1.821, 1.488, 18.256], [10.687, 8.846, 16.631], [5.671, 7.651, 16.595], [5.424, 0.252, 18.839], [6.926, 8.693, 20.419], [6.885, 6.947, 22.376], [4.503, 3.496, 16.91], [0.829, 1.989, 16.626], [6.881, 3.45, 22.374], [2.927, 5.202, 22.006], [3.372, 2.621, 18.192], [1.674, 1.695, 20.418], [6.156, 2.373, 16.683], [9.789, 3.052, 17.114], [6.925, 5.197, 20.418], [1.712, 6.704, 16.447], [1.675, 5.196, 20.42], [0.604, 3.428, 18.773], [2.884, -0.142, 17.744], [4.073, -0.047, 22.425], [9.647, 1.694, 20.61], [2.421, 9.339, 13.056], [1.636, 6.946, 22.382], [1.631, -0.049, 22.376], [4.799, 5.078, 15.518], [3.746, 6.722, 16.134], [3.353, 5.163, 17.601], [10.763, -0.054, 20.901], [8.708, 3.075, 13.802], [6.405, 10.064, 13.162], [2.303, 3.048, 13.398], [4.575, 10.039, 15.483], [0.817, 0.856, 13.22], [4.808, 3.429, 13.343], [6.41, 6.297, 10.915], [2.902, 7.671, 12.912], [8.243, 3.543, 18.524], [3.642, 2.484, 15.366], [3.72, 2.487, 13.848]]}, "run_times": ["melt and quench of 2 cells with the learned potential PET-MAD, 64 runs (155 atoms): 3,953 to 5,178 s each on 4 vCPUs (AMD EPYC).", "r²SCAN relaxation, 128 runs (155 atoms): 99 to 904 s each on 16 vCPUs (AMD EPYC, Intel Xeon).", "HSE06 single point, 3 runs (155 atoms): 358 to 512 s each on 16 vCPUs (AMD EPYC)."]}